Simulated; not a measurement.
{"film": "amorphous In–Ga oxide (In:Ga = 3:1)", "defect": "an oxygen vacancy", "series": "Oxygen vacancies in amorphous In–Ga oxide (In:Ga = 3:1), from site to site", "method": "Plane-wave PAW DFT in our DFT code, at the one k-point (¼, ¼, ¼) and at the film's own fixed lattice. r²SCAN found the structures, with the middle of a smooth cutoff at 330 eV in the searches and then at 540 eV. HSE06, DD-PBE0 and HISS are single points at those structures, at 510 eV. DD-PBE0 has 1/ε∞ = 0.255 of exact exchange, by the film's calculated ε∞, and HISS is a double range-separated hybrid. An even number of electrons was relaxed without spin, and then tested for a lower magnetic state in r²SCAN, but in the hybrids only at saddles with a narrow gap. \"HSE06, relaxed\" is no single point, but has each structure converged again in HSE06. At each charge DFT relaxed starting structures about the site, and for a full shell that stayed there a learned potential proposed more. The lowest form at the site was taken, which needn't be the lowest in the cell. Where hops were searched, it then settled, step by step, into any lower minimum that it reaches with its electrons kept, either over less than 0.2 eV or, if that minimum is no hop away, by a way no higher than its lowest hop. Values are for the settled form unless they say otherwise. A vacancy lies at that O site of the perfect film which is left over when all O are matched to those by the least movement, so it can move while trapped electrons stay on some of the same metals. An ionised one often settles at another site, and its main level then includes that move. Annealing, which wasn't done, would let an ionised one find lower sites and the glass close up further about it, and so raise its levels. A formation energy has the Fermi level at the conduction edge, counts O from ½O₂ and H from ½H₂ at rest, and has Kumagai and Oba's correction for a charge's images. A level (q/q′) is the Fermi level at which those charges tie. Levels are counted from the same method's conduction edge in the perfect cell, with its atoms at rest, so a negative one is in the gap and a positive one in the band. That edge is at Γ, from a 2×2×2 mesh. Electrons that spread over more than a quarter of the atoms are the band's, and give no value. Atoms' shares and charges, lengths and harmonic wavenumbers are r²SCAN's. A free energy adds the ideal gas and three modes for each atom that comes or goes, and no other change in the film's vibrations or edges. To see whether the glass itself had relaxed, each full shell's form was undone, with any missing O put back in the best of up to 25 holes. A form one hop away wasn't, and may include such a gain. It's the end of one of the lowest few hops, and others may end lower. In, Ga and Zn count as bonded to O within 2.65, 2.35 and 2.5 Å, and to H within 2.45, 2.2 and 2.25. A bond to O is broken or made if it passes that by 0.15 Å on both sides. Coordinates are in Å from the O, the vacant site, the H or the middle of two H.", "film's_making": "The film is modelled by 8 cubic, periodic and stoichiometric cells of 180 atoms, with no surface and no hydrogen of their own. A learned potential cooled each from a melt, at 10 K/ps from 1,900 to 700 K, at no pressure. r²SCAN relaxed the cells to zero pressure, though a cube keeps a shear stress of about 1 GPa, and aged them: it put a vacancy (neutral, and +2) or a proton at each O, or a hydride beside each metal atom, relaxed, undid that and relaxed again, and kept any form that was over 0.04 eV lower with no O–O or metal–metal bond. A wider search can still find lower ones. A sputtered or ALD film isn't made so, and its structure may differ.", "known_errors": "At 34 sites r²SCAN's search was repeated with twice the effort and another seed. Of their 60 forms, 49 kept their energy within 0.05 eV. Seven came out lower, by up to 0.4 eV (about 30% of r²SCAN's gap), and four higher, by up to 0.75. Forms in five compositions were relaxed again in cells eight times as large, in r²SCAN at the lower cutoff and with no new search. Some bare vacancies then gave their electrons to the band, and fell by 0.4 to 1.5 eV (30% of r²SCAN's gap or more), so the small cell can hold forms that a film wouldn't. They were all three neutral ones whose filled level lay within 0.3 eV of the conduction edge, three of 13 from there to 0.7, and seven of nine at +1 within 0.6, but none of 13 deeper forms. With electrons kept at the defect, 39 levels moved by 0.05 eV (root mean square; 4% of that gap), and 81 formation energies by 0.06, but 20 others, in which more than five atoms move over 0.5 Å, by 0.18 (15%). At the same structures, 16 r²SCAN levels differed in VASP by 0.04 eV, and 40 formation energies by 0.07 (root mean squares; 3 and 5% of the gap). From each method's conduction edge, 29 levels lay on average 0.57 eV higher in r²SCAN than in the RPA with G₀W₀'s edge, and 0.40 higher in HSE06 (19 and 14% of G₀W₀'s gap). DD-PBE0's and HISS's differed from the RPA's by 2 and 5% of it (root mean squares), though their gaps are 17% wider. Where the ionised vacancy barely stays at its site, how far it settles depends on the search. ", "lab_check": "We found no measured thermodynamic level or formation energy of this defect in an amorphous film, so those and their trends with composition are unchecked. In crystalline ZnO, each method makes the vacancy deep, with no stable +1 charge, as is observed. Its filled level's depth there was 32% (1.0 eV) less than its absorption peak's energy in HSE06, which misses our bar of 0.8 eV, and 9 to 11% less in DD-PBE0 and HISS. With no bar set, 53 neutral vacancies' filled levels in amorphous InGaZnO₄ were compared with the mean optical depths of states in two sorts of transistor, which were put down to vacancies only by comparison with DFT. On average HSE06's were 17 and 31% too shallow, DD-PBE0's 36 and 13% too deep, and HISS's within 15%. HSE06's gap of amorphous InGaZnO₄ is 21% under measured ones, and DD-PBE0's and HISS's are 8 to 9% over.", "cell": {"atoms": "In54 Ga18 O108", "side_Å": 13.26, "film's_density_g/cm³": 6.51}, "site": "cell 7, site 149 (In2Ga2), an O that was chosen at random, apart from its cell's others", "that_O_in_the_perfect_film": {"its_metals_(and_how_many_O_each_has)": "Ga at 1.84 Å (4 O), Ga at 1.98 Å (5 O), In at 2.24 Å (6 O), In at 2.43 Å (6 O)", "Bader_charge_e": -1.31, "electron's_potential_energy_over_the_mean_at_O_eV": -0.29, "atoms_within_3.5_Å_xyz": "O 0.00 0.00 0.00; Ga -0.95 -1.56 0.16; Ga 1.82 -0.09 -0.77; In -0.03 1.61 1.55; In -1.02 1.34 -1.76; O 1.04 0.73 -2.24; O -0.52 2.65 -0.20; O 2.34 -0.93 1.00; O -2.17 0.75 1.76; O -0.13 -2.77 -0.92; O 0.29 0.14 3.07; O -2.78 -1.54 -0.15; O -1.19 -2.36 1.81; O -1.95 -0.28 -2.68; O 2.03 2.29 1.49; O 2.48 -1.79 -1.53; Ga 1.92 -0.79 2.80"}, "cell's_gap_eV": {"r²SCAN": 1.27, "HSE06": 2.28, "DD-PBE0": 3.02, "HISS": 3.25, "HSE06, relaxed": 2.34}, "calculated_static_permittivity_in_the_correction": 15.0, "charges": [{"charge": "+2", "starting_structures": "29, of which 3 went to another place or bonding", "film's_change": {"furthest_move": "Ga by 1.15 Å", "move_over_0.5_Å": "3 Ga, 4 In and 7 O", "bonds_broken": "6 In–O and 1 Ga–O", "bonds_made": "7 In–O and 2 Ga–O"}, "atoms_within_3.5_Å_xyz": "O 1.01 0.73 -1.64; O -1.83 0.22 1.15; Ga -1.71 -1.52 0.20; In -0.08 1.62 1.64; Ga 2.23 0.86 -0.26; O 2.21 -0.77 0.85; O -0.52 2.48 -0.16; In -1.08 1.47 -1.86; O -0.49 -2.44 -0.80; O 0.28 0.03 2.94; O 2.06 2.12 1.16; O -1.82 -0.16 -2.86; Ga 1.95 -0.76 2.71; In 1.50 -3.14 -0.23; O -3.30 -1.00 -0.52", "formation_energy_eV": {"r²SCAN": 2.55, "HSE06": 2.76, "DD-PBE0": 3.44, "HISS": 4.09, "HSE06, relaxed": 2.79}, "of_which_the_images'_correction_in_r²SCAN_eV": 0.38, "a_lower_form_one_hop_away": {"hop": "the vacancy moves", "barrier_in_r²SCAN_eV": 0.66, "formation_energy_eV": {"r²SCAN": 1.85, "HSE06": 1.9, "DD-PBE0": 2.56, "HISS": 2.91, "HSE06, relaxed": 1.95}}}, {"charge": "+1", "starting_structures": "6, of which 6 gave electrons to the conduction band", "no_form": "r²SCAN found none here, and the hybrids weren't tried."}, {"charge": "0", "starting_structures": "35, of which 9 gave electrons to the conduction band", "trapped_electrons": {"of_the_highest_filled_level": "Ga with 3 O has 24% (and gains 0.68 e), In with 5 O has 5% (and gains 0.19 e)", "closest_of_those_metals": "Ga–In at 3.35 Å, against 3.59 in the perfect film"}, "film's_change": {"furthest_move": "Ga by 1.14 Å", "move_over_0.5_Å": "1 Ga, 1 In and 1 O", "bonds_broken": "1 Ga–O", "bonds_made": "2 In–O and 1 Ga–O"}, "atoms_within_3.5_Å_xyz": "Ga -0.96 -1.40 0.18; O 1.02 0.75 -1.66; In -0.24 1.55 1.62; Ga 2.18 0.85 -0.22; In -1.12 1.37 -1.76; O 2.26 -0.71 0.95; O -0.62 2.54 -0.12; O -0.17 -2.69 -0.88; O -2.31 0.72 1.80; O 0.23 0.11 3.08; O 2.02 2.13 1.21; O -2.82 -1.52 -0.14; O -1.28 -2.38 1.80; O -1.92 -0.29 -2.70; Ga 1.88 -0.79 2.79", "trapped_electrons'_Kohn–Sham_level_eV": {"r²SCAN": 0.07, "HSE06": -0.17, "DD-PBE0": -0.78, "HISS": -0.37}, "formation_energy_eV": {"r²SCAN": 3.79, "HSE06": 3.77, "DD-PBE0": 3.84, "HISS": 4.52}}], "level_(+2/0)_from_the_conduction_edge_eV": {"r²SCAN": 0.62, "HSE06": 0.51, "DD-PBE0": 0.2, "HISS": 0.22}, "that_level_with_the_lower_forms_one_hop_away_eV": {"r²SCAN": 0.97, "HSE06": 0.94, "DD-PBE0": 0.64, "HISS": 0.8}, "stable_charge_at_the_conduction_edge,_before_any_hop": {"r²SCAN": "+2", "HSE06": "+2", "DD-PBE0": "+2", "HISS": "+2"}, "those_methods_agree_on_it": true, "notes": ["At charge +2, the film doesn't go back once the defect is undone, but in r²SCAN stays 0.20 eV over where it began.", "At charge 0, in r²SCAN and HSE06, the highest filled level lies over the conduction edge or within 0.3 eV of it, so in a larger cell the band may take its electrons.", "At charge 0, relaxing in HSE06 led to another structure, with a move of 0.6 Å, so that has no value.", "At charge 0, r²SCAN's search found a way under 0.2 eV high on which it gives electrons to the conduction band."], "note_on_the_runs": "A run of rough relaxations has up to four, with the time of all and the steps of the longest.", "run_times": ["rough r²SCAN relaxations of a search, in our DFT code, 31 runs (179 to 180 atoms): 70 to 1,022 s each on 8 vCPUs (AMD EPYC, Intel Xeon).", "relaxations with a learned potential, and not DFT, 2 runs (179 atoms): 9 to 20 s each on one shared H100.", "r²SCAN relaxation and single point, in our DFT code, 3 runs (179 to 180 atoms): 182 to 643 s each on 8 vCPUs (AMD EPYC, Intel Xeon).", "single points in HSE06, DD-PBE0, HISS, with the search for lower states, in our DFT code, 2 runs (179 atoms): 44 to 45 s each on one H100.", "HSE06 relaxation and single point, in our DFT code, 2 runs (179 atoms): 24 to 28 s each on one H100.", "rough r²SCAN relaxations of a search, in our DFT code, 6 runs (179 atoms): 205 to 505 s each on 4 vCPUs (AMD EPYC, Intel Xeon).", "the molecule O₂ in each method, in our DFT code (2 atoms): 43 s on one H200.", "r²SCAN force constants by finite differences, in our DFT code (180 atoms): 189 s on 8 vCPUs (AMD EPYC).", "rough r²SCAN relaxations of a search, in our DFT code (180 atoms): 9 s on one H200.", "r²SCAN relaxation and single point, in our DFT code (180 atoms): 24 s on one H200.", "single points in HSE06, DD-PBE0, HISS, with the search for lower states, in our DFT code (180 atoms): 54 s on one H200.", "HSE06 relaxation and single point, in our DFT code (180 atoms): 24 s on one H200.", "single points in r²SCAN, HSE06, DD-PBE0, HISS, with the search for lower states, in our DFT code (180 atoms): 154 s on one H200.", "single points in HSE06, with the search for lower states, in our DFT code (180 atoms): 47 s on one H200."]}